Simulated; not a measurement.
{"title": "On fluorinated rutile SnO₂(110), with 9.3 F per nm², one Sn atom takes 4 Cl in exchange for the surface's halide", "sort": "ligand exchange", "process": "A model of a step in thermal atomic layer etching. Materials and reagents are varied systematically, so this pair needn't be a known or workable etch.", "surface": "fluorinated rutile SnO₂(110), with 9.3 F per nm². The reacting atom is one of the top Sn atoms, chosen for its bonds to F. It starts with 5 O and 1 F as neighbours, of which 1 F is terminal.", "notation": "Each energy is that of its equation's right side less the left, so it's negative where energy is released. What isn't in square brackets is a gas.", "series": [{"series": "On fluorides and fluorinated surfaces, a metal atom takes 4 Cl in exchange for the surface's halide", "what_changes": "the surface", "here": "fluorinated rutile SnO₂(110), with 9.3 F per nm²"}, {"series": "On fluorinated rutile SnO₂(110), with 9.3 F per nm², one Sn atom takes 4 of an anionic ligand in exchange for the surface's halide", "what_changes": "the ligand", "here": "Cl"}, {"series": "On fluorinated rutile SnO₂(110), with 9.3 F per nm², one Sn atom takes one Cl after another", "what_changes": "their number", "here": 4}, {"series": "On fluorides and fluorinated surfaces, a metal atom takes as many Cl as its valence", "what_changes": "the surface", "here": "fluorinated rutile SnO₂(110), with 9.3 F per nm²"}], "method": {"slab": "The slab was cut from the bulk crystal, with 4 trilayers, of which the lowest 2 are held. Some of the top layer's O were each exchanged for two F, at places that were sought with the learned potential PET-MAD and ranked in r²SCAN+rVV10. Its back has the same ending, which is held too. For this record DFT relaxed all but the 78 held atoms of the slab's 156 (Sn₄₈O₈₄F₂₄), in a periodic cell of 11.71 by 11.71 Å at 70° (1.29 nm²) that is 35 Å high.", "dft": "Plane-wave PAW DFT in our DFT code, with a cutoff of 570 eV (around which the plane waves fade out), the Γ point alone, Gaussian smearing of 0.02 eV and a dipole correction. Each gas is one molecule in a box, at the same cutoff. Structures were converged on r²SCAN+rVV10's own forces, to 0.03 eV/Å unless a doubt says otherwise, by our optimiser, in which a learned potential only chooses the next point. Each energy is then a single point with a search for lower electronic states, magnetic ones included. The values in HSE06-D3(BJ), rev-vdW-DF2, RPBE and ωB97M-V are such single points on r²SCAN+rVV10's structures, and not those methods' own minima or saddles. RPBE has no dispersion term, so can put a state that dispersion binds, as it does a large adsorbed molecule, far too high.", "search": "Each changed surface was searched with the potential PET-MAD-S 1.6, learned from r²SCAN without spin, with D3(BJ) added, in 480 to 768 relaxations from random starts, short hot dynamics, ligands placed anew and hops of anions. Only forms in which every ligand is whole and bonded to the reacting atom, and no other metal atom has moved by over 1.6 Å, were counted. Those counts include a deeper search, from new starts and with more moves of anions, for the surface with 3 Cl on its Sn atom and 3 F fewer, the surface with 4 Cl on its Sn atom and 4 F fewer and the surface without its Sn atom and 4 F. The vacancy was also searched without the limit on moves, which gained 0.1 eV at most. More starts were then made from these states' forms and their relatives' (with other ligands, or more or fewer, on this slab or a like one), and most were first relaxed and ranked with a second learned potential. Such a start led DFT to the given form of [the surface with 3 Cl on its Sn atom and 3 F fewer]. This record's counts and times leave out that ranking, and the starts that weren't kept. Molecules' shapes and spins were searched with the learned potential OrbMol-v2. DFT relaxed the lowest one or few of each, and its own lowest is given. A lower form may exist."}, "known_errors": ["This sort missed our check against the temperatures at which chlorosilanes and TiCl₄ begin to etch fluoride powders, which tests only an order. Over 17 cases, the energy of an atom's whole removal from one flat face in r²SCAN+rVV10 put 28 of 38 like pairs (74%) in the measured order, where the mark was 75% and chance gives 50%. Those cases rest on seven slabs, and no other ligand or sort of surface was tested.", "A search with twice the effort and another seed led DFT to a form of one of the changed surfaces over 0.1 eV lower in 11 of 46 repeated cases (by up to 1.33 eV). Those repeats were made without any deeper search. On halides, slabs with 1.5 to 2.1 times the atoms changed 12 cases' energies by 0.076 eV on average (2.1% of their mean size), and by at most 0.22. VASP, on the same structures and where it found the same total moments, changed 26 cases' energies by 0.035 eV on average (1.3% of their mean size), and by at most 0.18. A finer k-mesh changed 24 cases' energies by 0.007 eV on average (0.2% of their mean size), and by at most 0.08.", "With two or more ligands on the atom, one search alone can miss a far lower form. ", "Molecules and crystals passed our check of the changes between like cases, against measured or tabulated enthalpies, which include the vibrations that these energies lack. r²SCAN+rVV10's mean errors, with their shares of the enthalpies' mean size, were 0.17 eV (5%) for 19 sublimations of halides, 0.10 eV (9%) for 13 gaseous dimers and adducts, 0.31 eV (33%) for 9 gas reactions that each exchange two to four F for Cl (half of it from InF₃ alone) and 0.33 eV (35%) for 4 reactions that form gaseous acetylacetonates. In the first two groups its values mostly lie above the enthalpies. On r²SCAN+rVV10's structures the four shares were 4, 8, 50 and 52% in HSE06-D3(BJ); 11, 10, 39 and 46% in rev-vdW-DF2; 43, 42, 41 and 53% in RPBE; 4, 5, 35 and 24% in ωB97M-V.", "Energies are electronic ones, extrapolated to no smearing, with no zero-point, thermal or entropy terms and no spin–orbit coupling. They hold for this slab and coverage, and the slab's size wasn't varied for this case.", "These are differences between minima. No barrier was calculated, nor any decomposition of the ligands, and each gas is the one written molecule, though some would condense or form larger ones."], "doubts": ["Binding on this face changes with the number of layers. On the bare slab, split water is bound about 0.1 eV (6%) more weakly than with five or six."], "values": [{"quantity": "energy to take up the last ligand from its acid", "definition": "[the surface with 3 Cl on its Sn atom and 3 F fewer] + HCl → [the surface with 4 Cl on its Sn atom and 4 F fewer] + HF", "eV": {"r²SCAN+rVV10": 0.89, "HSE06-D3(BJ)": 0.7, "rev-vdW-DF2": 0.69, "RPBE": 0.74, "ωB97M-V": 0.86}, "agreement": "The 4 methods with dispersion agree on the sign, and span 0.20 eV, or 22% of r²SCAN+rVV10's value. RPBE, without dispersion, has the same sign as r²SCAN+rVV10."}, {"quantity": "energy for the atom to leave with its ligands", "definition": "[the surface with 4 Cl on its Sn atom and 4 F fewer] → [the surface without its Sn atom and 4 F] + SnCl₄", "eV": {"r²SCAN+rVV10": 1.53, "HSE06-D3(BJ)": 1.64, "rev-vdW-DF2": 1.11, "RPBE": -0.46, "ωB97M-V": 1.56}, "agreement": "The 4 methods with dispersion agree on the sign, and span 0.53 eV, or 35% of r²SCAN+rVV10's value. RPBE, without dispersion, has the opposite sign to r²SCAN+rVV10."}, {"quantity": "energy for the atom to leave as its plain halide", "definition": "[the starting surface] → [the surface without its Sn atom and 4 F] + SnF₄", "eV": {"r²SCAN+rVV10": 5.96, "HSE06-D3(BJ)": 5.73, "rev-vdW-DF2": 4.69, "RPBE": 2.67, "ωB97M-V": 5.98}, "agreement": "The 4 methods with dispersion agree on the sign, and span 1.29 eV, or 22% of r²SCAN+rVV10's value. RPBE, without dispersion, has the same sign as r²SCAN+rVV10."}, {"quantity": "energy of the whole removal from this site", "definition": "[the starting surface] + 4 HCl → [the surface without its Sn atom and 4 F] + SnCl₄ + 4 HF", "eV": {"r²SCAN+rVV10": 4.5, "HSE06-D3(BJ)": 3.9, "rev-vdW-DF2": 3.21, "RPBE": 1.31, "ωB97M-V": 4.41}, "agreement": "The 4 methods with dispersion agree on the sign, and span 1.29 eV, or 29% of r²SCAN+rVV10's value. RPBE, without dispersion, has the same sign as r²SCAN+rVV10."}, {"quantity": "energy to take up the last ligand from another reagent", "definition": "[the surface with 3 Cl on its Sn atom and 3 F fewer] + SiCl₄ → [the surface with 4 Cl on its Sn atom and 4 F fewer] + SiFCl₃", "eV": {"r²SCAN+rVV10": 0.35, "HSE06-D3(BJ)": 0.27, "rev-vdW-DF2": 0.21, "RPBE": 0.28, "ωB97M-V": 0.34}, "agreement": "The 4 methods with dispersion agree on the sign, and span 0.14 eV, or 40% of r²SCAN+rVV10's value. RPBE, without dispersion, has the same sign as r²SCAN+rVV10."}, {"quantity": "energy of the whole removal from this site by that reagent", "definition": "[the starting surface] + 4 SiCl₄ → [the surface without its Sn atom and 4 F] + SnCl₄ + 4 SiFCl₃", "eV": {"r²SCAN+rVV10": 2.32, "HSE06-D3(BJ)": 2.16, "rev-vdW-DF2": 1.3, "RPBE": -0.54, "ωB97M-V": 2.32}, "agreement": "The 4 methods with dispersion agree on the sign, and span 1.02 eV, or 44% of r²SCAN+rVV10's value. RPBE, without dispersion, has the opposite sign to r²SCAN+rVV10."}], "notes": ["In the search for the surface with 3 Cl on its Sn atom and 3 F fewer, the learned potential met a form 2.29 eV below the given one, in which a ligand was no longer bonded to the reacting atom, and which DFT didn't calculate (DFT met a form 1.49 eV lower in which a ligand was no longer bonded to the reacting atom). That form was passed over, so the state may be metastable.", "With 3 Cl, 1 of the surface's own O has changed site. That state's energy includes this, on which the methods can differ much.", "With 3 Cl, the Sn atom has moved 2.7 Å from its site, and is already partly removed.", "In the search for the surface with 4 Cl on its Sn atom and 4 F fewer, the learned potential met a form 3.59 eV below its own lowest, in which a ligand was no longer bonded to the reacting atom, and which DFT didn't calculate. That form was passed over, so the state may be metastable.", "With 4 Cl, the Sn atom has moved 3.1 Å from its site, and is already partly removed."], "states": {"about": "All of these are r²SCAN+rVV10's, unless a key names another method. An atom's number is its place in the cell, and a bonded neighbour is any atom within about 1.3 times the sum of the covalent radii. A slab's gap and edges are those of the whole thin slab at its k-points, surface states and underside included, so they aren't the material's own. Where a molecule has no bound empty level, its LUMO is a state of its box. The dipole is the whole cell's, and is positive where its positive end is on top. Numbers differ from state to state. Positions are those of the reacting atom, its ligands and their bonded neighbours, or of the atoms around a vacancy, with the vacuum along +z.", "each": [{"state": "the starting surface", "formula": "Sn₄₈O₈₄F₂₄", "bonded_neighbours_Å": {"Sn139": "F151 1.90, O109 2.09, O123 2.09, O131 2.09, O127 2.09, O121 2.09"}, "bonds_that_tie_it_to_the_surface_Å": {"Sn139": [2.09, 2.09, 2.09, 2.09, 2.09]}, "bader_charges_e": {"Sn139": 2.65}, "gap_eV": {"r²SCAN+rVV10": 2.17, "HSE06-D3(BJ)": 3.29}, "band_edges_from_the_vacuum_eV": {"r²SCAN+rVV10": {"highest_filled": -9.93, "lowest_empty": -7.76}, "HSE06-D3(BJ)": {"highest_filled": -10.93, "lowest_empty": -7.64}}, "dipole_e_Å": -0.01, "positions_Å": "O109 7.16 0.92 16.07; O121 9.24 0.74 18.04; O123 6.62 -1.09 18.04; O127 5.08 1.10 18.04; O131 7.70 2.94 18.04; Sn139 7.16 0.92 18.15; F151 7.16 0.92 20.05"}, {"state": "the surface with 3 Cl on its Sn atom and 3 F fewer", "formula": "Sn₄₈O₈₄Cl₃F₂₁", "other_starts_relaxed_by_dft_lie_higher_by_eV": [0.17, 1.69], "bonded_neighbours_Å": {"Sn139": "O127 2.06, O123 2.07, Cl154 2.28, Cl156 2.30, Cl155 2.70"}, "bonds_that_tie_it_to_the_surface_Å": {"Sn139": [2.06, 2.07]}, "ligands'_bonds_to_metal_atoms_Å": ["Cl: Cl154–Sn139 2.28", "Cl: Cl155–Sn139 2.70, Cl155–Sn140 2.44", "Cl: Cl156–Sn139 2.30"], "rise_from_its_starting_place_Å": 2.09, "bader_charges_e": {"Sn139": 2.26, "Cl154": -0.47, "Cl155": -0.54, "Cl156": -0.49, "sum over the ligands": -1.5}, "gap_eV": {"r²SCAN+rVV10": 1.78, "HSE06-D3(BJ)": 2.83}, "dipole_e_Å": 0.85}, {"state": "the surface with 4 Cl on its Sn atom and 4 F fewer", "formula": "Sn₄₈O₈₄Cl₄F₂₀", "other_starts_relaxed_by_dft_lie_higher_by_eV": [0.0, 0.49, 0.73, 0.83, 0.85, 0.92], "bonded_neighbours_Å": {"Sn139": "O123 2.03, Cl153 2.27, Cl154 2.29, Cl155 2.39, Cl156 2.79"}, "bonds_that_tie_it_to_the_surface_Å": {"Sn139": [2.03]}, "ligands'_bonds_to_metal_atoms_Å": ["Cl: Cl153–Sn139 2.27", "Cl: Cl154–Sn139 2.29", "Cl: Cl155–Sn139 2.39, Cl155–Sn140 2.65", "Cl: Cl156–Sn133 2.57, Cl156–Sn135 2.60, Cl156–Sn139 2.79"], "rise_from_its_starting_place_Å": 2.47, "bader_charges_e": {"Sn139": 2.18, "Cl153": -0.46, "Cl154": -0.48, "Cl155": -0.52, "Cl156": -0.56, "sum over the ligands": -2.02}, "gap_eV": {"r²SCAN+rVV10": 1.75, "HSE06-D3(BJ)": 2.8}, "band_edges_from_the_vacuum_eV": {"r²SCAN+rVV10": {"highest_filled": -7.95, "lowest_empty": -6.2}, "HSE06-D3(BJ)": {"highest_filled": -8.83, "lowest_empty": -6.03}}, "dipole_e_Å": 1.13, "positions_Å": "O123 6.51 -1.31 18.66; Sn133 7.78 -2.81 17.98; Sn135 10.42 -0.84 17.99; Sn139 6.68 -0.80 20.62; Sn140 4.51 -0.81 18.06; Cl153 7.44 1.27 21.11; Cl154 6.93 -2.31 22.33; Cl155 4.29 -0.76 20.71; Cl156 9.15 -1.94 19.97"}, {"state": "HCl", "formula": "HCl", "bonded_neighbours_Å": {"H1": "Cl2 1.28"}, "bader_charges_e": {"H1": 0.29, "Cl2": -0.29}}, {"state": "HF", "formula": "HF", "bonded_neighbours_Å": {"H1": "F2 0.92"}, "bader_charges_e": {"H1": 0.72, "F2": -0.72}}, {"state": "the surface without its Sn atom and 4 F", "formula": "Sn₄₇O₈₄F₂₀", "other_starts_relaxed_by_dft_lie_higher_by_eV": [0.21, 0.46], "bonded_neighbours_Å": {"O109": "Sn85 1.97, Sn90 1.98", "O121": "Sn135 1.94, Sn143 1.95", "O131": "Sn136 1.94, Sn143 1.95", "O123": "Sn139 1.95, Sn133 1.95", "O127": "Sn139 1.95, Sn134 1.95", "Sn139": "O123 1.95, O127 1.95, O110 2.01, O126 2.16, O129 2.16", "Sn143": "O131 1.95, O121 1.95, O111 2.01, O122 2.11, O132 2.11", "Sn133": "O123 1.95, O128 2.04, O117 2.05, O115 2.06, F144 2.09, F149 2.15"}, "gap_eV": {"r²SCAN+rVV10": 1.68, "HSE06-D3(BJ)": 2.74}, "dipole_e_Å": 1.01, "positions_Å": "O109 7.17 0.92 16.01; O121 9.44 0.78 18.42; O123 6.51 -1.29 18.44; O127 4.86 1.07 18.44; O131 7.81 3.11 18.42; Sn133 7.75 -2.73 18.02; Sn139 4.66 -0.83 18.03; Sn143 9.67 2.67 18.02"}, {"state": "SnCl₄", "formula": "SnCl₄", "bonded_neighbours_Å": {"Sn1": "Cl5 2.30, Cl4 2.30, Cl2 2.30, Cl3 2.30"}, "bader_charges_e": {"Sn1": 2.08, "Cl2": -0.52, "Cl3": -0.52, "Cl4": -0.52, "Cl5": -0.52}, "homo_lumo_gap_eV": {"r²SCAN+rVV10": 4.75, "HSE06-D3(BJ)": 5.72}, "positions_Å": "Sn1 7.69 7.36 7.66; Cl2 6.17 6.39 6.24; Cl3 7.32 9.62 7.75; Cl4 7.46 6.47 9.76; Cl5 9.82 6.96 6.89"}, {"state": "SnF₄", "formula": "SnF₄", "bonded_neighbours_Å": {"Sn1": "F5 1.88, F4 1.88, F2 1.88, F3 1.88"}, "bader_charges_e": {"Sn1": 2.72, "F5": -0.68}}, {"state": "SiCl₄", "formula": "SiCl₄", "bonded_neighbours_Å": {"Si1": "Cl3 2.02, Cl2 2.02, Cl5 2.02, Cl4 2.02"}, "bader_charges_e": {"Si1": 3.03, "Cl5": -0.76}}, {"state": "SiFCl₃", "formula": "SiCl₃F", "bonded_neighbours_Å": {"Si1": "F2 1.57, Cl3 2.01, Cl4 2.01, Cl5 2.01"}, "bader_charges_e": {"Si1": 3.14, "F2": -0.86, "Cl5": -0.76}}]}, "run_times": ["r²SCAN+rVV10 relaxation in our DFT code, with the learned potential PET-MAD choosing the steps, 17 runs (151 to 156 atoms): 70 to 570 s each on 16 vCPUs (AMD EPYC, AMD EPYC 9755, Intel Xeon).", "r²SCAN+rVV10 single point in our DFT code, with a search for lower electronic states, 17 runs (151 to 156 atoms): 98 to 440 s each on 16 vCPUs (AMD EPYC, AMD EPYC 9755, Intel Xeon).", "search for low forms with the learned potential PET-MAD and D3(BJ), 11 runs (151 to 156 atoms): 1,045 to 5,797 s each on 16 vCPUs (AMD EPYC, Intel Xeon).", "search for low forms with the learned potential PET-MAD and D3(BJ) (156 atoms): 2,001 s on 32 vCPUs (Intel Xeon).", "rev-vdW-DF2 single point in our DFT code, with a search for lower electronic states, 5 runs (151 to 156 atoms): 67 to 197 s each on 16 vCPUs (AMD EPYC, AMD EPYC 9755, Intel Xeon).", "RPBE single point in our DFT code, with a search for lower electronic states, 5 runs (151 to 156 atoms): 55 to 121 s each on 16 vCPUs (AMD EPYC, AMD EPYC 9755, Intel Xeon).", "HSE06-D3(BJ) single point in our DFT code, with a search for lower electronic states (156 atoms): 15 s on one H200.", "ωB97M-V single point in our DFT code, with a search for lower electronic states (156 atoms): 35 s on one H200.", "HSE06-D3(BJ) single point in our DFT code, with a search for lower electronic states (156 atoms): 19 s on one H100.", "ωB97M-V single point in our DFT code, with a search for lower electronic states (156 atoms): 36 s on one H100.", "HSE06-D3(BJ) single point in our DFT code, with a search for lower electronic states, 3 runs (151 to 156 atoms): 380 to 964 s each on 16 vCPUs (AMD EPYC, Intel Xeon).", "ωB97M-V single point in our DFT code, with a search for lower electronic states, 3 runs (151 to 156 atoms): 1,153 to 1,850 s each on 16 vCPUs (AMD EPYC, Intel Xeon).", "search for a molecule's low forms with the learned potential OrbMol-v2, 6 runs (2 to 5 atoms): 9 to 18 s each on 8 vCPUs (AMD EPYC).", "r²SCAN+rVV10 relaxation of a molecule in our DFT code, with the learned potential OrbMol-v2 choosing the steps, 6 runs (2 to 5 atoms): 12 to 20 s each on 16 vCPUs (AMD EPYC).", "r²SCAN+rVV10 single point of a molecule in our DFT code, with a search for lower electronic states, 6 runs (2 to 5 atoms): 30 to 37 s each on 8 vCPUs (AMD EPYC).", "rev-vdW-DF2 single point of a molecule in our DFT code, with a search for lower electronic states, 6 runs (2 to 5 atoms): 18 to 26 s each on 8 vCPUs (AMD EPYC).", "RPBE single point of a molecule in our DFT code, with a search for lower electronic states, 6 runs (2 to 5 atoms): 9 to 12 s each on 8 vCPUs (AMD EPYC).", "HSE06-D3(BJ) single point of a molecule in our DFT code, with a search for lower electronic states, 4 runs (2 to 5 atoms): 17 to 28 s each on 8 vCPUs (AMD EPYC).", "ωB97M-V single point of a molecule in our DFT code, with a search for lower electronic states, 4 runs (2 to 5 atoms): 60 to 99 s each on 8 vCPUs (AMD EPYC).", "HSE06-D3(BJ) single point of a molecule in our DFT code, with a search for lower electronic states, 2 runs (5 atoms): 10 to 11 s each on one H200.", "ωB97M-V single point of a molecule in our DFT code, with a search for lower electronic states, 2 runs (5 atoms): 11 to 13 s each on one H200."]}